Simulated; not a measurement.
{"formula": "Li2In2GeSe6", "space_group": "Cc", "property": "the gap and the moments in a hybrid functional", "method": {"name": "a hybrid functional, starting from the crystal as relaxed in r²SCAN+rVV10", "program": "dft", "settings": {"hybrid": "r2SCANh"}, "run_in": "r²SCANh", "as_run": ["The DFT code calculated the crystal as relaxed in r²SCAN+rVV10, with no atom moved, in r²SCANh, which has 10% exact exchange at every range, with the rest of exchange and correlation from r²SCAN."], "in_general": "Bands and any moments are made self-consistent in the hybrid from the ground state's magnetic order, with atoms held and without spin–orbit coupling. The less a crystal screens, the more exact exchange it needs. In our tests against 125 nonmagnetic solids' measured gaps, HSE06 was mostly nearer where PBE0 gave under 5 eV, which averaged 0.5 too wide. PBE0 was nearer above. Beyond 6.5 eV both fell short. The DFT code gives the levels and the moments, and our own scripts find the band edges among them."}, "notes": ["The DFT code calculated the crystal as relaxed in r²SCAN+rVV10, with no atom moved, in r²SCANh, which has 10% exact exchange at every range, with the rest of exchange and correlation from r²SCAN."], "structure": {"cell": {"a": 12.762, "b": 7.449, "c": 12.694, "beta": 110.04}, "sites": [["Li", "4a", 0, 0.1005, 0], ["Li", "4a", 0.211, 0.2947, 0.6676], ["In", "4a", 0.0234, 0.4068, 0.3142], ["In", "4a", 0.3458, 0.0702, 0.0102], ["Ge", "4a", 0.275, 0.2336, 0.2517], ["Se", "4a", 0.0182, 0.2549, 0.4971], ["Se", "4a", 0.1965, 0.2623, 0.0577], ["Se", "4a", 0.2031, 0.9775, 0.3061], ["Se", "4a", 0.2299, 0.4859, 0.3371], ["Se", "4a", 0.3972, 0.2301, 0.6235], ["Se", "4a", 0.4684, 0.2491, 0.3031]], "relaxed_in": "r²SCAN+rVV10", "starting_structure": "a measured one from the Crystallography Open Database"}, "values": {"band_gap_by_r²SCANh_in_eV": 2.2}, "notes_on_the_results": {"notes": ["Band gap (r²SCANh): 2.20 eV, direct, at Γ. r²SCAN+rVV10's own gap is 1.63 eV, and direct."]}, "run_times": {"this_calculation": ["r²SCANh single point with band energies (22 atoms, 18 k-points, bands at 4 k-points): 63 s on 32 vCPUs (Intel Xeon)."]}}